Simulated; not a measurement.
{"material": "amorphous SiO₂/largely crystalline HfO₂ with an oxide layer of Sn, at 3.6×10¹⁴ cations/cm²", "family": "thinner and thicker dipole layers between amorphous silica and largely crystalline hafnia", "design": {"dopant": "Sn", "codopant": null, "share": 50, "cations": 4}, "added_cations_1e14_per_cm2": {"Sn": 3.63}, "method": "Learned potentials made this structure. NEP89 quenched the two films, and PET-MAD relaxed them, and then, with every mass set to 25 u, melted the middle of the stack at 5000 K, held it at 3200 K for 4.5 ps, cooled it to 1400 K in 9 ps and then to 100 K, and relaxed it. r²SCAN at 500 eV (PAW, Γ point, dipole correction) then relaxed it for up to 12 steps, towards 0.12 eV/Å. Atoms tagged 0 stayed where the potentials put them, and those tagged 2 moved as one body. The undoped stacks' and crystalline oxides' values were calculated beforehand in the DFT code, with the same PAW files. A threshold shift is the vacuum step of a blank, which is the same stack with a layer of HfO₂, less this stack's. The blank's layer has as many cations as this one. What HSE06 adds to the blank is taken from a blank with eight. No cell was tested for whether bonds still join the silica to the hafnia.", "check_against_measurements": "At this dose the method failed its check. With La, Al and Y, mean shifts from the blank were 0.165 V off, where predicting no shift gives 0.166, though the three came out in the measured order. From the stack with no layer, which wasn't the check's zero, they were 0.05 V off. The measured values were interpolated or scaled from other doses, and the other elements and quantities are unchecked at this one. No measured shift was compared for Sn.", "limits": "There is no silicon channel, gate metal or fixed charge, and the layer was put at the interface by hand. The potentials have no explicit long-range electrostatics. PET-MAD's energies favour large dipoles more than r²SCAN's do, so it probably exaggerates differences between layers. The slab's free faces can set its gap. The melt's height is fixed by an assumed volume for each oxide, which the added thickness mostly repeats.", "note": "This is one small glass. Its step scatters from glass to glass by 0.6 to 1.2 V, depending on the layer, so only the mean of many is a prediction. A state's shares are as the DFT code divides it among the atoms, and another division would give other shares.", "zero_of_the_shifts": "The blank only adds HfO₂ to HfO₂, which should shift nothing, yet its vacuum step lies 0.21 ± 0.05 V from that of the stack with no layer, for an unknown cause. So the zero of these shifts is unsure by about that much, and those from the blank were mostly more negative than the measured ones. This layer's mean shift is negative from the blank and positive from the stack with no layer, so the calculation doesn't show which way it moves a threshold.", "threshold_shift_of_all_cells_V": {"mean": -0.082, "standard_error": 0.066, "cells": 118, "mean_from_the_stack_with_no_layer": 0.111}, "r2SCAN": {"vacuum_step_hafnia_less_silica_eV": -1.062, "slab_gap_eV": 2.922, "highest_filled_state_shares": {"Si": 0.0, "O": 0.95, "Hf": 0.05, "Sn": 0.0}, "lowest_empty_state_shares": {"Si": 0.02, "O": 0.54, "Hf": 0.12, "Sn": 0.32}, "threshold_shift_V": -0.382, "largest_force_left_eV_per_angstrom": 0.074, "dopants": {"Sn": {"effective_coordination_number": 5.14, "oxygen_bond_angstrom": 2.046, "share_of_its_oxygens_on_Si": 0.28, "share_of_its_oxygens_on_Hf": 0.72}}, "Si_O_Si_bridges": 44, "oxygens_on_one_Si": 8, "O_O_bonds": 0}, "structure_from_the_learned_potentials": {"cell_angstrom": [10.5, 10.5, 28.0], "elements": "Si O O O O O O Si O Si O O Si O Si Si O O O O O O O Si O Si Si Si O Si O O Si O Si O O O Si Si O O O O O O Si Si O O O O O O Si Si O O O O O Si Si O O O O Si O Si O Si Hf O O Hf O O Hf Hf Hf O O Hf O O Hf O O O O O O Hf Hf O O Hf O O O O O O O O Hf O O Hf O O Hf Hf O O Hf O O O O O O Hf O Hf O O O Hf O O O Hf Hf Hf Hf O O O O O Hf Hf O O O O O O Sn Sn Sn O Sn O", "tags": "111010101010111010011001010101100011111010010110000111001101001101000001211112221112221121212212111211121112221221221211222121111212212121212222111111111111", "positions_angstrom": [[7.293, 4.217, 12.144], [0.998, 2.499, 9.705], [0.658, 5.596, 13.81], [4.388, 4.452, 6.267], [2.434, 10.358, 10.854], [7.135, 4.186, 6.2], [3.499, 1.941, 9.748], [8.097, 5.47, 6.576], [7.327, 0.171, 12.306], [2.338, 1.19, 6.012], [6.441, 1.181, 10.002], [5.652, 2.505, 7.644], [5.731, 7.635, 9.846], [7.093, 6.736, 9.973], [0.818, 5.354, 12.224], [0.326, 8.301, 8.636], [8.545, 7.923, 12.293], [5.387, 7.601, 8.245], [7.51, 8.94, 7.178], [6.54, 7.852, 13.927], [4.388, 6.064, 13.124], [2.685, 3.723, 7.979], [7.8, 0.941, 7.769], [0.666, 2.384, 11.285], [9.202, 10.196, 5.623], [6.165, 0.112, 11.216], [0.176, 9.542, 5.954], [3.569, 6.604, 11.821], [9.549, 5.746, 5.875], [3.323, 1.142, 11.15], [10.342, 6.298, 11.344], [5.148, 8.707, 5.983], [6.307, 1.23, 8.416], [0.181, 9.492, 7.568], [1.894, 8.884, 11.066], [5.659, 3.989, 12.234], [9.583, 8.226, 9.706], [4.564, 6.755, 10.563], [7.33, 5.269, 9.308], [5.132, 10.328, 6.239], [7.856, 2.971, 13.056], [1.743, 5.409, 6.039], [5.978, 4.854, 8.481], [2.939, 8.081, 12.017], [0.517, 6.892, 7.846], [5.911, 9.106, 10.554], [4.789, 4.525, 13.483], [0.481, 6.482, 6.272], [0.49, 7.967, 5.486], [2.345, 2.781, 5.554], [3.814, 0.568, 5.694], [7.652, 5.569, 12.994], [1.686, 8.356, 9.545], [0.364, 3.838, 11.896], [2.765, 4.144, 6.409], [6.256, 7.944, 6.914], [7.695, 4.289, 10.574], [3.473, 3.715, 13.983], [8.501, 5.274, 8.151], [4.72, 0.708, 11.826], [6.557, 0.323, 5.576], [7.849, 10.387, 6.507], [7.949, 7.094, 13.561], [0.465, 8.82, 11.805], [1.267, 0.123, 5.382], [2.2, 2.014, 12.077], [5.297, 0.058, 7.865], [2.272, 2.344, 8.725], [1.971, 1.234, 7.595], [5.749, 4.013, 7.09], [7.004, 6.656, 6.296], [9.793, 7.822, 11.285], [9.95, 2.252, 22.183], [1.62, 3.772, 15.606], [6.895, 4.037, 18.96], [7.339, 3.15, 15.113], [8.792, 4.261, 15.498], [3.552, 4.001, 22.61], [2.11, 7.5, 21.088], [4.7, 5.749, 22.176], [3.487, 4.424, 16.126], [1.816, 9.153, 16.694], [1.095, 1.356, 16.582], [9.948, 5.752, 22.191], [5.95, 5.75, 20.591], [5.992, 0.499, 22.557], [0.681, 2.306, 18.394], [6.67, 2.252, 16.898], [8.8, 7.503, 22.618], [9.385, 1.6, 18.156], [8.804, 0.508, 22.618], [9.866, 9.832, 14.038], [8.801, 4.0, 22.613], [4.699, 9.247, 22.181], [0.83, 5.595, 18.573], [0.7, 9.245, 20.606], [4.642, 4.518, 17.858], [8.116, 0.631, 17.141], [4.073, 6.563, 15.851], [0.743, 4.003, 22.556], [7.35, 7.572, 18.888], [4.371, 9.176, 16.679], [2.555, 0.444, 14.876], [3.228, 9.248, 20.794], [1.931, 7.314, 18.973], [10.022, 6.569, 17.248], [2.959, 7.62, 17.318], [8.479, 2.253, 20.794], [0.744, 0.502, 22.556], [7.365, 7.502, 21.084], [8.097, 1.263, 15.087], [3.552, 7.5, 22.608], [9.951, 9.251, 22.193], [6.078, 5.858, 18.496], [8.478, 9.254, 20.807], [3.224, 5.75, 20.792], [1.925, 2.231, 14.316], [0.706, 2.251, 20.6], [6.896, 9.136, 16.712], [7.186, 0.234, 18.884], [0.698, 5.755, 20.604], [3.231, 2.249, 20.799], [5.993, 4.007, 22.556], [5.42, 2.61, 18.38], [3.552, 0.498, 22.612], [5.725, 9.32, 18.509], [2.341, 5.556, 11.639], [5.615, 4.337, 14.904], [2.07, 0.782, 18.833], [7.366, 0.503, 21.09], [4.698, 0.592, 18.396], [8.477, 5.753, 20.803], [5.992, 7.496, 22.552], [0.004, 5.14, 15.68], [7.363, 4.003, 21.084], [3.052, 0.5, 17.072], [4.699, 2.25, 22.188], [2.008, 5.824, 16.848], [5.953, 2.256, 20.606], [4.691, 7.451, 18.507], [0.742, 7.502, 22.566], [5.953, 9.246, 20.599], [2.114, 4.0, 21.083], [2.115, 0.499, 21.085], [1.948, 3.954, 19.021], [3.777, 2.439, 16.785], [10.435, 4.082, 17.571], [9.454, 9.552, 16.832], [8.886, 7.054, 14.907], [9.996, 1.325, 11.491], [5.608, 7.807, 15.624], [8.98, 0.944, 13.187], [8.476, 7.737, 16.876], [0.082, 1.952, 14.026], [0.51, 10.168, 15.557], [6.807, 6.465, 16.643]]}, "structure_after_r2SCAN": {"cell_angstrom": [10.5, 10.5, 28.0], "elements": "Si O O O O O O Si O Si O O Si O Si Si O O O O O O O Si O Si Si Si O Si O O Si O Si O O O Si Si O O O O O O Si Si O O O O O O Si Si O O O O O Si Si O O O O Si O Si O Si Hf O O Hf O O Hf Hf Hf O O Hf O O Hf O O O O O O Hf Hf O O Hf O O O O O O O O Hf O O Hf O O Hf Hf O O Hf O O O O O O Hf O Hf O O O Hf O O O Hf Hf Hf Hf O O O O O Hf Hf O O O O O O Sn Sn Sn O Sn O", "tags": "111010101010111010011001010101100011111010010110000111001101001101000001211112221112221121212212111211121112221221221211222121111212212121212222111111111111", "positions_angstrom": [[7.175, 4.262, 12.046], [0.964, 2.519, 9.645], [0.518, 5.728, 13.638], [4.388, 4.452, 6.267], [2.286, 10.396, 10.848], [7.135, 4.186, 6.2], [3.473, 1.925, 9.75], [8.097, 5.47, 6.576], [7.202, 0.181, 12.301], [2.338, 1.19, 6.012], [6.386, 1.186, 10.004], [5.652, 2.505, 7.644], [5.692, 7.636, 9.837], [7.058, 6.739, 9.976], [0.691, 5.407, 12.074], [0.326, 8.301, 8.636], [8.423, 7.971, 12.155], [5.387, 7.601, 8.245], [7.51, 8.94, 7.178], [6.375, 7.933, 13.725], [4.269, 6.09, 13.019], [2.685, 3.723, 7.979], [7.8, 0.941, 7.769], [0.576, 2.408, 11.208], [9.202, 10.196, 5.623], [6.062, 0.11, 11.195], [0.176, 9.542, 5.954], [3.469, 6.651, 11.726], [9.549, 5.746, 5.875], [3.224, 1.142, 11.146], [10.162, 6.276, 11.174], [5.148, 8.707, 5.983], [6.307, 1.23, 8.416], [0.181, 9.492, 7.568], [1.828, 8.897, 11.064], [5.539, 4.028, 12.09], [9.542, 8.297, 9.642], [4.49, 6.77, 10.494], [7.323, 5.286, 9.287], [5.132, 10.328, 6.239], [7.729, 3.014, 12.937], [1.743, 5.409, 6.039], [5.978, 4.854, 8.481], [2.926, 8.149, 11.993], [0.517, 6.892, 7.846], [5.839, 9.106, 10.538], [4.66, 4.551, 13.338], [0.481, 6.482, 6.272], [0.49, 7.967, 5.486], [2.345, 2.781, 5.554], [3.814, 0.568, 5.694], [7.498, 5.627, 12.881], [1.672, 8.344, 9.55], [0.289, 3.869, 11.803], [2.765, 4.144, 6.409], [6.256, 7.944, 6.914], [7.672, 4.276, 10.515], [3.317, 3.782, 13.814], [8.501, 5.274, 8.151], [4.615, 0.68, 11.811], [6.557, 0.323, 5.576], [7.849, 10.387, 6.507], [7.79, 7.165, 13.409], [0.408, 8.73, 11.797], [1.267, 0.123, 5.382], [2.096, 2.05, 12.015], [5.297, 0.058, 7.865], [2.272, 2.344, 8.725], [1.971, 1.234, 7.595], [5.749, 4.013, 7.09], [7.004, 6.656, 6.296], [9.696, 7.826, 11.197], [9.804, 2.423, 21.947], [1.45, 3.924, 15.455], [6.742, 4.195, 18.727], [7.204, 3.233, 14.972], [8.647, 4.363, 15.309], [3.406, 4.172, 22.374], [1.964, 7.671, 20.852], [4.555, 5.92, 21.94], [3.314, 4.572, 15.941], [1.658, 9.273, 16.513], [0.963, 1.505, 16.346], [9.802, 5.923, 21.956], [5.804, 5.921, 20.355], [5.846, 0.67, 22.321], [0.549, 2.479, 18.166], [6.53, 2.357, 16.727], [8.655, 7.674, 22.382], [9.264, 1.749, 17.959], [8.658, 0.679, 22.382], [9.747, 9.9, 13.869], [8.656, 4.171, 22.377], [4.553, 9.418, 21.946], [0.678, 5.771, 18.358], [0.554, 9.416, 20.37], [4.477, 4.658, 17.663], [8.006, 0.756, 16.965], [3.942, 6.687, 15.649], [0.597, 4.174, 22.32], [7.212, 7.726, 18.653], [4.225, 9.324, 16.452], [2.41, 0.52, 14.686], [3.082, 9.419, 20.558], [1.798, 7.474, 18.751], [9.856, 6.721, 17.06], [2.812, 7.758, 17.097], [8.334, 2.424, 20.558], [0.598, 0.673, 22.32], [7.22, 7.673, 20.849], [7.988, 1.355, 14.945], [3.406, 7.671, 22.373], [9.805, 9.422, 21.957], [5.906, 6.002, 18.269], [8.333, 9.425, 20.571], [3.078, 5.921, 20.557], [1.763, 2.339, 14.232], [0.561, 2.422, 20.365], [6.749, 9.274, 16.485], [7.042, 0.374, 18.675], [0.552, 5.926, 20.368], [3.085, 2.42, 20.564], [5.847, 4.178, 22.321], [5.268, 2.758, 18.178], [3.407, 0.669, 22.377], [5.579, 9.477, 18.291], [2.205, 5.664, 11.494], [5.469, 4.382, 14.758], [1.926, 0.945, 18.607], [7.22, 0.674, 20.854], [4.551, 0.736, 18.187], [8.332, 5.924, 20.567], [5.846, 7.667, 22.316], [-0.174, 5.298, 15.5], [7.217, 4.174, 20.848], [2.923, 0.636, 16.865], [4.553, 2.421, 21.953], [1.846, 5.992, 16.631], [5.807, 2.427, 20.37], [4.55, 7.611, 18.286], [0.596, 7.673, 22.33], [5.807, 9.417, 20.363], [1.968, 4.171, 20.848], [1.97, 0.67, 20.85], [1.812, 4.13, 18.779], [3.62, 2.57, 16.563], [10.262, 4.249, 17.384], [9.323, 9.675, 16.646], [8.726, 7.158, 14.752], [9.882, 1.366, 11.364], [5.46, 7.943, 15.427], [8.853, 1.021, 13.058], [8.316, 7.879, 16.7], [-0.062, 2.039, 13.863], [0.384, 10.282, 15.369], [6.653, 6.602, 16.427]]}, "run_times": ["melt and quench of 2 cells with the learned potential PET-MAD, 64 runs (156 atoms): 2,024 to 5,084 s each on 4 vCPUs (AMD EPYC, Intel Xeon).", "r²SCAN relaxation, 128 runs (156 atoms): 91 to 918 s each on 16 vCPUs (AMD EPYC, Intel Xeon).", "HSE06 single point, 4 runs (156 atoms): 401 to 711 s each on 16 vCPUs (AMD EPYC, Intel Xeon)."]}